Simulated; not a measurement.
{"series": "Na on C's site in different crystals", "what_changes": "the host, in order of its band gap", "about": "These values are gathered from the members' own records, and the series may have further members that aren't given here. A pair of members is compared in the methods that have both. The methods disagree on it if two put it in opposite orders, each by more than any stated margin, and it's otherwise too close to tell if one is within that margin. Signs are counted likewise. A percentage is null where the mean size is within the margin. Agreement between methods doesn't show that they're right.", "quantities": [{"quantity": "the donor level, at which it stops being positive, in eV below the conduction-band bottom", "methods_and_checks": ["Each member is one guest atom in a supercell at one k-point, corrected for the cell's size, and usually by a larger cell in r²SCAN, which in narrow gaps has four. With VASP its structures were searched for in PBEsol and relaxed in r²SCAN, with rVV10 where that is named. The hybrids HSE06 and DD-RSH-CAM, in our DFT code, start mainly from those and from each other's, and r²SCAN's levels are set against HSE06's band edges, so the three aren't independent. Spin–orbit coupling is left out. Where an element has several sites, members may be on different ones. A value that isn't settled is left out, and the members' own records have further doubts. On 104 measured levels r²SCAN was 14% of the gap off on average, which passed our mark. It missed on 3d metals on a site and in Ge. On 105 measured levels HSE06 was 13% of the gap off on average, which passed our mark. It missed on 3d metals on a site, on interstitials and in Ge. On 98 measured levels DD-RSH-CAM was 16% of the gap off on average, which passed our mark. It missed on 3d metals on a site, on interstitials, in Ge, on single acceptors, on interstitial hydrogen and on 3d metals. The tests of the method as it's run here weren't blind: the calculation, and our rules for which values count, were refined after results on those cases had been seen, though nothing was fitted to them. In earlier blind tests against measurement, all three passed our mark on hydrogen and missed it on single donors, and r²SCAN passed it on 3d metals and missed it on single acceptors. A level in the gap is never negative, so the tally of signs says nothing here."], "members": [{"member": "SiC (F-43m)", "note": "A spread carrier makes it less sure in HSE06. It isn't settled in DD-RSH-CAM.", "r²SCAN": 0.34, "HSE06": 0.43}, {"member": "SiC (P6_3mc)", "note": "It isn't settled in r²SCAN. It has no larger supercell.", "HSE06": 0.87, "DD-RSH-CAM": 0.96}, {"member": "C (Fd-3m)", "note": "HSE06 isn't given the part of the larger supercell's change that it has already gained.", "r²SCAN": 3.7, "HSE06": 3.86, "DD-RSH-CAM": 3.95}], "agreement": {"margin": 0.05, "all methods": {"on_each_member's_sign": {"agree": 3, "disagree": 0}, "on_each_pair's_order": {"agree": 2, "disagree": 0}}, "r²SCAN against HSE06": {"on_each_member's_sign": {"agree": 2, "disagree": 0}, "on_each_pair's_order": {"agree": 1, "disagree": 0}, "mean_difference": -0.125, "mean_absolute_difference_as_percent_of_the_mean_size": 5.8, "mean_absolute_difference_in_changes_between_members_as_percent_of_their_mean_size": 2.0}, "DD-RSH-CAM against HSE06": {"on_each_member's_sign": {"agree": 2, "disagree": 0}, "on_each_pair's_order": {"agree": 1, "disagree": 0}, "mean_difference": 0.09, "mean_absolute_difference_as_percent_of_the_mean_size": 3.8, "mean_absolute_difference_in_changes_between_members_as_percent_of_their_mean_size": 0.0}}}, {"quantity": "the acceptor level, at which it turns negative, in eV above the valence-band top", "methods_and_checks": ["Each member is one guest atom in a supercell at one k-point, corrected for the cell's size, and usually by a larger cell in r²SCAN, which in narrow gaps has four. With VASP its structures were searched for in PBEsol and relaxed in r²SCAN, with rVV10 where that is named. The hybrids HSE06 and DD-RSH-CAM, in our DFT code, start mainly from those and from each other's, and r²SCAN's levels are set against HSE06's band edges, so the three aren't independent. Spin–orbit coupling is left out. Where an element has several sites, members may be on different ones. A value that isn't settled is left out, and the members' own records have further doubts. On 104 measured levels r²SCAN was 14% of the gap off on average, which passed our mark. It missed on 3d metals on a site and in Ge. On 105 measured levels HSE06 was 13% of the gap off on average, which passed our mark. It missed on 3d metals on a site, on interstitials and in Ge. On 98 measured levels DD-RSH-CAM was 16% of the gap off on average, which passed our mark. It missed on 3d metals on a site, on interstitials, in Ge, on single acceptors, on interstitial hydrogen and on 3d metals. The tests of the method as it's run here weren't blind: the calculation, and our rules for which values count, were refined after results on those cases had been seen, though nothing was fitted to them. In earlier blind tests against measurement, all three passed our mark on hydrogen and missed it on single donors, and r²SCAN passed it on 3d metals and missed it on single acceptors. A level in the gap is never negative, so the tally of signs says nothing here."], "members": [{"member": "SiC (F-43m)", "note": "None was found in r²SCAN and HSE06. It isn't settled in DD-RSH-CAM."}, {"member": "SiC (P6_3mc)", "note": "It isn't settled in r²SCAN. It has no larger supercell.", "HSE06": 2.41, "DD-RSH-CAM": 2.53}, {"member": "C (Fd-3m)", "note": "HSE06 isn't given the part of the larger supercell's change that it has already gained.", "r²SCAN": 3.4, "HSE06": 3.32, "DD-RSH-CAM": 3.53}], "agreement": {"margin": 0.05, "all methods": {"on_each_member's_sign": {"agree": 2, "disagree": 0}, "on_each_pair's_order": {"agree": 1, "disagree": 0}}, "DD-RSH-CAM against HSE06": {"on_each_member's_sign": {"agree": 2, "disagree": 0}, "on_each_pair's_order": {"agree": 1, "disagree": 0}, "mean_difference": 0.165, "mean_absolute_difference_as_percent_of_the_mean_size": 5.8, "mean_absolute_difference_in_changes_between_members_as_percent_of_their_mean_size": 9.9}}}, {"quantity": "formation energy from the elements at 0 K, with the Fermi level in mid-gap, in eV", "methods_and_checks": ["The guest comes from its element at 0 K, and any atom that it replaces returns to its own, so no compound limits their chemical potentials. The Fermi level is in the middle of HSE06's gap, and each method has its own lowest charge there. The elements have r²SCAN's structures and magnetic orders in each method, but for weak moments and moves worth under 0.05 eV, and any change that r²SCAN found in a larger supercell is added in each. Unless it's noted otherwise, the r²SCAN and rev-vdW-DF2 values are VASP's, shifted by our DFT code's difference from it on single points in r²SCAN. The HSE06 value comes from the same code and supercells as its levels, with no dispersion forces. The rev-vdW-DF2 value comes from single points in VASP on r²SCAN's structures and spins, at each charge within 0.5 eV of the lowest in r²SCAN. HSE06's and rev-vdW-DF2's formation energies haven't been checked against measurements."], "members": [{"member": "SiC (F-43m)", "note": "The charge in mid-gap is +2 in r²SCAN, +3 in HSE06, +2 in rev-vdW-DF2.", "r²SCAN": 7.88, "HSE06": 8.16, "rev-vdW-DF2": 7.74}, {"member": "SiC (P6_3mc)", "note": "It has no larger supercell.", "HSE06": 9.27}, {"member": "C (Fd-3m)", "note": "HSE06 isn't given the part of the larger supercell's change that it has already gained.", "r²SCAN": 12.96, "HSE06": 13.58, "rev-vdW-DF2": 13.27}], "agreement": {"margin": 0.1, "all methods": {"on_each_member's_sign": {"agree": 2, "disagree": 0}, "on_each_pair's_order": {"agree": 1, "disagree": 0}}, "r²SCAN against HSE06": {"on_each_member's_sign": {"agree": 2, "disagree": 0}, "on_each_pair's_order": {"agree": 1, "disagree": 0}, "mean_difference": -0.45, "mean_absolute_difference_as_percent_of_the_mean_size": 4.1, "mean_absolute_difference_in_changes_between_members_as_percent_of_their_mean_size": 6.3}, "rev-vdW-DF2 against HSE06": {"on_each_member's_sign": {"agree": 2, "disagree": 0}, "on_each_pair's_order": {"agree": 1, "disagree": 0}, "mean_difference": -0.365, "mean_absolute_difference_as_percent_of_the_mean_size": 3.4, "mean_absolute_difference_in_changes_between_members_as_percent_of_their_mean_size": 2.0}}}]}